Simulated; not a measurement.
{"formula": "YRhGa4Al", "space_group": "P4/mmm", "property": "relaxed structure and formation energy", "method": {"name": "r²SCAN", "program": "dft", "known_error": "On alloys and other crystals with few anions or none in our tests, it missed measured formation enthalpies by 0.05 eV per atom and volumes by 1.5% on average. Its competing phases and elements may have used any of our builds. Put on one zero, their energies agreed within 0.13 meV per atom in nine of ten, but about one magnetic run in fifty ended in another state."}, "notes": ["A learned potential took the relaxation's first steps, and DFT finished it. No distortion of lower symmetry was looked for, except any that an order of spins or orbitals brings, so the crystal may be unstable against one.", "The hull is built from a list of measured and predicted phases of these elements, in the same method. Most of those were relaxed by a learned potential and then loosely by DFT, which in a few left the potential's cell as it was.", "In our tests the cohesive energies of 22 transition metals missed by 0.4 eV per atom on average, and a compound carries its elements' errors in proportion.", "The states at the Fermi level are averaged over about 0.1 eV.", "The formation energy is relative to hcp Y (ferromagnetic in r²SCAN, unlike the real metal; the moments lower that metal by about 40 meV per Y atom), fcc Rh, α-Ga and fcc Al.", "Our list of phases has no other structure of this formula, so none was compared."], "structure": {"cell": {"a": 4.307, "c": 6.775}, "sites": [["Y", "1a", 0, 0, 0], ["Rh", "1b", 0, 0, 0.5], ["Ga", "4i", 0, 0.5, 0.3033], ["Al", "1c", 0.5, 0.5, 0]], "relaxed_in": "r²SCAN", "before_relaxation": {"source": "a calculated one from the Open Quantum Materials Database", "space_group": "P4/mmm", "cell": {"a": 4.326, "c": 6.855}, "sites": [["Y", "1a", 0, 0, 0], ["Rh", "1b", 0, 0, 0.5], ["Ga", "4i", 0, 0.5, 0.3022], ["Al", "1c", 0.5, 0.5, 0]]}}, "values": {"formation_energy_eV_per_atom": -0.602, "energy_above_hull_meV_per_atom": 76, "cohesive_energy_eV_per_atom": 4.1, "band_gap_eV": 0.0, "states_at_fermi_level_per_eV_per_atom": 0.26, "unenhanced_sommerfeld_coefficient_mJ_per_K2_per_mol_of_atoms": 0.6, "density_g_per_cm3": 6.58, "volume_Å3_per_atom": 17.95, "magnetic_order": "none", "dimensions_of_bonding": 3, "is_polar": false, "nearest_neighbours_Å": {"Rh–Ga": 2.53, "Ga–Al": 2.98, "Y–Ga": 2.98}, "neighbours": {"Y": "8 Ga at 2.98 Å, 4 Al at 3.05 Å and 2 Rh at 3.39 Å", "Rh": "8 Ga at 2.53 Å and 2 Y at 3.39 Å", "Ga": "2 Rh at 2.53 Å, 5 Ga (1 at 2.66 and 4 at 3.05 Å), 2 Y at 2.98 Å and 2 Al at 2.98 Å", "Al": "8 Ga at 2.98 Å and 4 Y at 3.05 Å [cuboctahedron]"}, "lowest_mixture_of_other_formulas": [{"formula": "Y4Rh3Ga16", "space_group": "P4/mmm", "share_of_atoms": 0.657, "formation_energy_eV_per_atom": -0.686, "structure_is_by_analogy": true}, {"formula": "Rh2Al5", "space_group": "P6_3/mmc", "share_of_atoms": 0.2, "formation_energy_eV_per_atom": -0.797, "structure_is_from": "the Materials Project"}, {"formula": "YGa6", "space_group": "P4/nbm", "share_of_atoms": 0.08, "formation_energy_eV_per_atom": -0.345, "structure_is_from": "the Materials Project"}, {"formula": "Y3Ga8", "space_group": "C2/m", "share_of_atoms": 0.063, "formation_energy_eV_per_atom": -0.64, "structure_is_by_analogy": true}], "energy_above_that_mixture_meV_per_atom": 76}, "notes_on_the_results": {"notes": ["No lower state came from starting with parallel or opposed spins."]}, "run_times": {"relaxation_and_ground_state": ["The learned potential PET-MAD, first guess at the structure, which DFT may not use (7 atoms): 15 s on 4 vCPUs (Intel Xeon).", "r²SCAN single point, 9 runs: from 8 s (7 atoms, 72 k-points, spin-polarised) to 22 s (14 atoms, 128 k-points, spin-polarised, light settings) on 4 vCPUs (AMD EPYC), summing to 2.2 min.", "r²SCAN relaxation (7 atoms, 294 k-points, 5 steps): 11 s on 4 vCPUs (AMD EPYC).", "r²SCAN single point with band energies (7 atoms, 384 k-points, bands at 179 k-points): 16 s on 4 vCPUs (AMD EPYC).", "Together these used 12 vCPU-minutes."]}}